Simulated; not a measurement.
{"formula": "Np3Si2", "space_group": "P4/mbm", "property": "orbital make-up of the electronic states", "method": {"name": "r²SCAN, with Löwdin's projections of the states", "program": "our DFT code", "known_error": "In our tests on 61 crystals, our DFT code and VASP agreed within 0.05 eV on a centre and 1 point on a share nine times in ten, but another choice of orbitals often changes a share by 10 to 60% of itself, and typically moves a centre by 0.1 eV, or by 0.3 for an early metal's d and 0.7 for a metal's p."}, "notes": ["Our DFT code projects the states on free atoms' orbitals, made orthogonal by Löwdin's method, and our own script averages over energy, so counts and shares are approximate.", "A shell's centre is the mean energy of the middle 80% of its filled states, over all its element's atoms, and its marks are the means around their 10% and 90% points. Its count includes its share of the bonds, so a formally empty shell has one too.", "Energies are from the Fermi level, and states are counted down to −12 eV, or −17 for Np 6d and Si 3p. A shell may have gaps between its marks, so its centre is a mean and needn't be a level. Weight in a distant band can pull a mark far out, and the centre too.", "In reality the 5f states of Np are much changed by spin–orbit coupling and by correlation, which are left out, so their figures are only a rough guide.", "Densities of states are of both spins, and are converged to about 5%, except beside narrow peaks and in dips. Those at the Fermi level are averaged over about 0.1 eV, so beside a steep edge they take in its tail.", "The rest of the states lies in shells that aren't named, such as most elements' outer s, or in no orbital, as between the atoms. Most metals' empty p shells aren't projected on, so their neighbours' counts and shares take in part of that weight.", "The d shell of Np is wide enough to take in part of the neighbours' states, so its weight in the filled states and at the Fermi level can be too high.", "The remaining notes are on the crystal's structure and ground state.", "A partly filled 5f shell has several states in r²SCAN, and a calculation can end in one that is up to 0.1 eV per atom above the lowest, with another gap and another ranking of the magnetic orders. In our tests, r²SCAN's volumes for metals with moments on uranium, plutonium or americium ran from 6% too small to 15% too large.", "The ground state's moments on neptunium are the spins alone, without the orbital moments that spin–orbit coupling brings. The real moments on neptunium, and their order, may be quite different, and in many such metals they vanish.", "DFT can miss strong correlation in the 5f bands of neptunium, so the real states at the Fermi level may be quite different.", "r²SCAN can give a metal moments that are too large, or that the real one lacks, and can choose the wrong order."], "caution": "The crystal's structure or ground state is in some doubt; see the notes after the results.", "structure": {"cell": {"a": 7.55, "c": 4.205}, "sites": [["Np", "2a", 0, 0, 0], ["Np", "4h", 0.1801, 0.6801, 0.5], ["Si", "4g", 0.3874, 0.8874, 0]], "relaxed_in": "r²SCAN", "starting_structure": "a calculated one from the Materials Project"}, "values": {"filled_shells": {"Np 6d": {"electrons_per_atom": 2.4, "centre_eV": -2.05, "lower_mark_eV": -6.2, "upper_mark_eV": -0.4}, "Np 5f": {"electrons_per_atom": 4.1, "centre_eV": -0.91, "lower_mark_eV": -1.6, "upper_mark_eV": -0.4}, "Si 3p": {"electrons_per_atom": 2.7, "centre_eV": -2.31, "lower_mark_eV": -4.9, "upper_mark_eV": -0.8}}, "states_at_the_fermi_level_per_eV_per_atom": 0.8, "mean_states_per_eV_per_atom_in_ranges_from_the_fermi_level": {"−1.5 to 0 eV": 2.13, "−0.3 to 0 eV": 0.91, "0 to 0.3 eV": 0.82, "0 to 1.5 eV": 1.55}, "shares_at_the_fermi_level_percent": {"Np 5f": 44, "Np 6d": 42, "Si 3p": 8, "the rest": 7}, "states_at_the_fermi_level_per_eV_per_atom_of_its_element": {"Np 6d": 0.55, "Np 5f": 0.58, "Si 3p": 0.16}}, "ground_state": {"method": "r²SCAN", "program": "our DFT code", "energy_above_hull_meV_per_atom": 0, "magnetic_order": "ferromagnetic", "kind_of_order_is_decided_in_this_method": false}, "notes_on_the_results": {"notes": ["Within 1.5 eV of the Fermi level the density of states, per eV and atom and averaged over about 0.1 eV, is highest (3.44) at −0.95 eV. It stays above half of that from −1.33 to −0.43 eV. Within 1.5 eV of the Fermi level it is lowest (0.80) at the Fermi level.", "The remaining notes are on the crystal's structure and ground state.", "The magnetic order is undecided, since an order that lay near or below parallel spins in rougher runs has no final run on this structure.", "A distortion to a lower symmetry strains the crystal by up to 0.3% and shifts atoms by up to 0.02 Å, which is averaged out in the structure that is given."]}, "run_times": {"this_property": ["Our DFT code, r²SCAN single point with density of states (20 atoms, 5×5×5 k-mesh, 648-point k-mesh for the density of states, spin-polarised): 15 min on 32 vCPUs (Intel Xeon)."]}}